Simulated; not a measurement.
{"material": "amorphous SiO₂/largely crystalline HfO₂ with an oxide layer of Ti, at 10.9×10¹⁴ cations/cm²", "family": "thinner and thicker dipole layers between amorphous silica and largely crystalline hafnia", "design": {"dopant": "Ti", "codopant": null, "share": 50, "cations": 12}, "added_cations_1e14_per_cm2": {"Ti": 10.88}, "method": "Learned potentials made this structure. NEP89 quenched the two films, and PET-MAD relaxed them, and then, with every mass set to 25 u, melted the middle of the stack at 5000 K, held it at 3200 K for 4.5 ps, cooled it to 1400 K in 9 ps and then to 100 K, and relaxed it. r²SCAN at 500 eV (PAW, Γ point, dipole correction) then relaxed it for up to 12 steps, towards 0.12 eV/Å. Atoms tagged 0 stayed where the potentials put them, and those tagged 2 moved as one body. The undoped stacks' and crystalline oxides' values were calculated beforehand in the DFT code, with the same PAW files. A threshold shift is the vacuum step of a blank, which is the same stack with a layer of HfO₂, less this stack's. The blank's layer has as many cations as this one. What HSE06 adds to the blank is taken from a blank with eight. No cell was tested for whether bonds still join the silica to the hafnia.", "check_against_measurements": "At this dose the method failed its check. With La, Al and Y, mean shifts from the blank were 0.37 V off, where predicting no shift gives 0.29, though the three came out in the measured order. From the stack with no layer, which wasn't the check's zero, they were 0.20 V off. The measured values were interpolated or scaled from other doses, and the other elements and quantities are unchecked at this one. Measured with Ti alone, in other stacks: about +0.25 V for 1 nm of its oxide (Maeng et al., Applied Physics Letters 96, 082905, 2010).", "limits": "There is no silicon channel, gate metal or fixed charge, and the layer was put at the interface by hand. The potentials have no explicit long-range electrostatics. PET-MAD's energies favour large dipoles more than r²SCAN's do, so it probably exaggerates differences between layers. The slab's free faces can set its gap. The melt's height is fixed by an assumed volume for each oxide, which the added thickness mostly repeats.", "note": "This is one small glass. Its step scatters from glass to glass by 0.6 to 1.2 V, depending on the layer, so only the mean of many is a prediction. A state's shares are as the DFT code divides it among the atoms, and another division would give other shares.", "zero_of_the_shifts": "The blank only adds HfO₂ to HfO₂, which should shift nothing, yet its vacuum step lies 0.41 ± 0.05 V from that of the stack with no layer, for an unknown cause. So the zero of these shifts is unsure by about that much, and those from the blank were mostly more negative than the measured ones. This layer's mean shift is negative from the blank and positive from the stack with no layer, so the calculation doesn't show which way it moves a threshold.", "threshold_shift_of_all_cells_V": {"mean": -0.198, "standard_error": 0.073, "cells": 126, "mean_from_the_stack_with_no_layer": 0.211}, "r2SCAN": {"vacuum_step_hafnia_less_silica_eV": -0.248, "slab_gap_eV": 2.348, "highest_filled_state_shares": {"O": 0.96, "Si": 0.0, "Hf": 0.04, "Ti": 0.0}, "lowest_empty_state_shares": {"O": 0.19, "Si": 0.0, "Hf": 0.02, "Ti": 0.8}, "threshold_shift_V": -1.495, "largest_force_left_eV_per_angstrom": 0.057, "dopants": {"Ti": {"effective_coordination_number": 4.14, "oxygen_bond_angstrom": 1.854, "share_of_its_oxygens_on_Si": 0.29, "share_of_its_oxygens_on_Hf": 0.62}}, "Si_O_Si_bridges": 40, "oxygens_on_one_Si": 16, "O_O_bonds": 0}, "structure_from_the_learned_potentials": {"cell_angstrom": [10.5, 10.5, 30.0], "elements": "O O O O Si O O Si Si Si O O Si O O O O Si Si O O O O O Si Si O Si O O O O O Si Si Si O Si Si Si Si O O O O O O Si O O O O O O O O O O Si Si Si O O Si O O Si O O O Si O O O O O Hf O O Hf O O O O Hf O O O O O O O Hf O Hf O Hf O O Hf O O Hf Hf Hf Hf O Hf Hf O O Hf O O Hf O O O O O O Hf Hf O Hf O O O O O Hf Hf Hf O O Hf O Hf O O Hf O O O Ti O O Ti Ti O Ti O O O O Ti O Ti O O O Ti Ti Ti O Ti O O O O O O O O O O Ti O Ti O", "tags": "101101000001100010010001011001010111111110001101100101011110111010010001211112222122122111112211122211121112211212122121211121121212222212211222111111111111111111111111111111111111", "positions_angstrom": [[2.05, 7.558, 12.391], [8.428, 9.501, 7.374], [1.174, 2.518, 9.638], [1.763, 5.362, 13.694], [6.46, 1.243, 5.898], [8.828, 9.494, 15.195], [7.334, 5.438, 5.615], [0.918, 10.482, 6.412], [5.293, 10.36, 8.143], [8.407, 6.592, 6.073], [3.147, 2.494, 5.981], [9.794, 5.486, 12.535], [5.458, 9.982, 11.275], [2.041, 4.934, 5.951], [6.105, 4.55, 7.865], [6.341, 0.931, 7.49], [5.217, 10.298, 9.724], [0.314, 2.493, 8.225], [7.405, 8.448, 8.07], [9.834, 8.942, 9.976], [0.814, 1.424, 7.134], [8.409, 8.034, 5.243], [5.873, 8.886, 7.681], [5.078, 5.205, 10.19], [0.693, 5.272, 6.819], [1.566, 0.601, 13.706], [5.851, 9.784, 14.613], [3.574, 0.929, 6.026], [9.287, 2.164, 8.618], [4.964, 2.672, 9.618], [3.861, 0.274, 7.502], [3.033, 10.362, 13.872], [2.281, 0.068, 5.514], [0.787, 9.234, 9.266], [2.33, 5.97, 12.277], [9.161, 5.474, 11.07], [6.454, 5.67, 12.787], [1.191, 6.424, 9.628], [8.737, 2.423, 10.161], [6.823, 5.232, 14.343], [9.957, 8.83, 14.154], [7.872, 6.982, 7.565], [10.147, 10.115, 5.464], [5.003, 0.852, 5.228], [4.462, 8.846, 11.797], [1.68, 7.96, 9.717], [0.218, 3.897, 7.484], [5.744, 2.228, 10.983], [1.57, 1.464, 12.296], [9.927, 5.966, 6.048], [1.153, 6.205, 8.046], [1.332, 0.026, 10.084], [7.592, 0.254, 5.238], [8.096, 1.642, 16.12], [3.555, 4.084, 7.992], [7.252, 1.893, 10.477], [3.927, 5.559, 12.58], [1.229, 1.307, 15.084], [0.872, 1.394, 10.82], [6.264, 4.364, 6.233], [5.301, 5.029, 11.81], [9.771, 1.571, 11.098], [10.185, 6.06, 9.99], [4.898, 4.13, 8.905], [8.698, 4.0, 10.577], [6.743, 2.852, 5.783], [3.355, 4.049, 6.366], [2.052, 5.548, 10.735], [0.94, 9.397, 7.616], [4.732, 4.597, 5.678], [8.635, 9.6, 5.765], [7.291, 8.623, 9.64], [4.556, 9.572, 22.957], [0.258, 2.64, 20.205], [8.422, 9.757, 18.994], [8.516, 2.228, 19.018], [9.83, 4.427, 19.47], [7.324, 0.825, 24.716], [2.027, 9.57, 22.75], [0.784, 2.572, 24.339], [7.324, 7.828, 24.728], [4.075, 5.961, 19.23], [7.324, 4.321, 24.723], [4.881, 4.326, 24.765], [4.292, 9.759, 16.062], [4.881, 7.82, 24.768], [4.56, 2.574, 22.952], [8.575, 8.092, 21.093], [3.086, 0.865, 21.177], [1.609, 0.816, 19.051], [3.06, 4.32, 21.097], [9.96, 8.123, 17.542], [6.029, 2.573, 24.345], [9.803, 9.571, 22.96], [2.293, 6.095, 20.438], [3.746, 7.778, 14.584], [7.266, 2.486, 20.712], [4.882, 0.824, 24.768], [7.276, 6.081, 22.767], [6.028, 9.572, 24.348], [8.654, 4.276, 17.471], [3.096, 7.851, 21.094], [10.068, 0.772, 19.457], [0.779, 6.073, 24.341], [2.25, 2.552, 20.462], [2.375, 9.631, 20.394], [2.108, 9.404, 16.446], [3.441, 7.822, 23.236], [6.024, 6.073, 24.348], [3.425, 0.985, 16.893], [9.827, 3.473, 14.465], [8.688, 7.824, 23.25], [0.211, 6.044, 20.507], [7.274, 9.574, 22.763], [9.962, 7.75, 19.699], [4.558, 6.074, 22.948], [10.137, 4.326, 24.77], [8.599, 4.088, 20.976], [2.078, 7.826, 24.714], [8.552, 0.796, 21.13], [9.804, 6.076, 22.955], [1.375, 7.656, 16.892], [7.191, 9.575, 20.648], [5.979, 8.238, 19.853], [3.444, 4.324, 23.233], [2.772, 6.269, 16.691], [4.578, 8.152, 17.182], [2.031, 2.575, 22.75], [6.004, 2.941, 18.033], [2.078, 4.319, 24.708], [3.587, 5.624, 15.026], [3.446, 0.823, 23.234], [8.692, 4.324, 23.248], [10.138, 0.824, 24.768], [9.807, 2.576, 22.956], [0.783, 9.57, 24.34], [0.308, 9.558, 20.327], [8.695, 0.824, 23.245], [2.078, 0.82, 24.704], [3.762, 2.718, 19.058], [10.206, 5.421, 14.471], [2.028, 6.079, 22.755], [10.135, 7.821, 24.772], [7.28, 2.578, 22.762], [4.948, 4.199, 19.11], [7.41, 7.902, 17.199], [8.834, 6.237, 18.844], [4.766, 0.908, 18.553], [8.387, 2.424, 14.507], [5.537, 5.569, 15.238], [8.41, 8.399, 11.007], [0.505, 9.869, 13.5], [10.138, 0.253, 17.439], [7.989, 1.005, 13.422], [3.885, 9.963, 19.105], [3.272, 8.671, 13.145], [0.186, 7.581, 14.87], [7.393, 9.864, 13.756], [6.095, 0.867, 20.086], [8.152, 5.89, 15.094], [0.952, 2.686, 17.253], [1.712, 4.315, 17.07], [8.767, 9.419, 17.187], [5.294, 7.269, 18.524], [8.038, 6.639, 11.03], [7.699, 2.752, 17.479], [1.514, 4.644, 18.93], [5.843, 3.923, 20.553], [5.736, 0.127, 17.271], [6.24, 5.641, 18.052], [7.05, 3.625, 14.384], [6.926, 9.536, 11.873], [5.552, 3.45, 12.017], [0.416, 5.47, 16.401], [3.051, 3.932, 15.88], [1.57, 7.657, 18.952], [1.563, 0.966, 16.92], [8.862, 8.532, 12.976], [7.824, 6.156, 17.295], [5.182, 0.982, 11.848]]}, "structure_after_r2SCAN": {"cell_angstrom": [10.5, 10.5, 30.0], "elements": "O O O O Si O O Si Si Si O O Si O O O O Si Si O O O O O Si Si O Si O O O O O Si Si Si O Si Si Si Si O O O O O O Si O O O O O O O O O O Si Si Si O O Si O O Si O O O Si O O O O O Hf O O Hf O O O O Hf O O O O O O O Hf O Hf O Hf O O Hf O O Hf Hf Hf Hf O Hf Hf O O Hf O O Hf O O O O O O Hf Hf O Hf O O O O O Hf Hf Hf O O Hf O Hf O O Hf O O O Ti O O Ti Ti O Ti O O O O Ti O Ti O O O Ti Ti Ti O Ti O O O O O O O O O O Ti O Ti O", "tags": "101101000001100010010001011001010111111110001101100101011110111010010001211112222122122111112211122211121112211212122121211121121212222212211222111111111111111111111111111111111111", "positions_angstrom": [[2.002, 7.49, 12.261], [8.428, 9.501, 7.374], [1.21, 2.519, 9.602], [1.815, 5.335, 13.607], [6.46, 1.243, 5.898], [9.104, 9.716, 14.948], [7.334, 5.438, 5.615], [0.918, 10.482, 6.412], [5.293, 10.36, 8.143], [8.407, 6.592, 6.073], [3.147, 2.494, 5.981], [9.7, 5.512, 12.533], [5.426, 9.982, 11.288], [2.041, 4.934, 5.951], [6.105, 4.55, 7.865], [6.341, 0.931, 7.49], [5.196, 10.297, 9.725], [0.314, 2.493, 8.225], [7.405, 8.448, 8.07], [9.865, 8.874, 9.894], [0.814, 1.424, 7.134], [8.409, 8.034, 5.243], [5.873, 8.886, 7.681], [5.098, 5.219, 10.159], [0.693, 5.272, 6.819], [1.738, 0.711, 13.629], [6.023, 9.922, 14.557], [3.574, 0.929, 6.026], [9.287, 2.164, 8.618], [4.982, 2.674, 9.615], [3.861, 0.274, 7.502], [3.222, 10.556, 13.873], [2.281, 0.068, 5.514], [0.826, 9.206, 9.249], [2.405, 5.938, 12.2], [9.172, 5.464, 11.037], [6.544, 5.707, 12.69], [1.274, 6.404, 9.621], [8.759, 2.406, 10.162], [6.907, 5.32, 14.254], [10.156, 8.906, 13.959], [7.872, 6.982, 7.565], [10.147, 10.115, 5.464], [5.003, 0.852, 5.228], [4.33, 8.939, 11.802], [1.75, 7.949, 9.679], [0.218, 3.897, 7.484], [5.786, 2.228, 10.967], [1.689, 1.531, 12.205], [9.927, 5.966, 6.048], [1.153, 6.205, 8.046], [1.342, 0.004, 10.077], [7.592, 0.254, 5.238], [8.115, 1.693, 15.976], [3.555, 4.084, 7.992], [7.28, 1.86, 10.448], [4.003, 5.567, 12.549], [1.143, 1.378, 14.92], [0.922, 1.4, 10.776], [6.264, 4.364, 6.233], [5.37, 5.043, 11.764], [9.826, 1.569, 11.08], [10.301, 6.001, 10.054], [4.898, 4.13, 8.905], [8.713, 3.981, 10.571], [6.743, 2.852, 5.783], [3.355, 4.049, 6.366], [2.191, 5.495, 10.651], [0.94, 9.397, 7.616], [4.732, 4.597, 5.678], [8.635, 9.6, 5.765], [7.293, 8.714, 9.622], [4.514, 9.826, 22.723], [0.183, 2.87, 19.953], [8.428, 9.933, 18.758], [8.411, 2.355, 18.756], [9.793, 4.694, 19.216], [7.283, 1.079, 24.482], [1.985, 9.824, 22.517], [0.743, 2.826, 24.105], [7.283, 8.082, 24.494], [3.985, 6.16, 19.058], [7.283, 4.575, 24.489], [4.84, 4.58, 24.531], [4.333, 10.012, 15.885], [4.84, 8.074, 24.534], [4.519, 2.828, 22.718], [8.556, 8.328, 20.861], [3.074, 1.132, 20.935], [1.597, 1.06, 18.856], [3.04, 4.557, 20.895], [10.058, 8.407, 17.324], [5.988, 2.826, 24.111], [9.762, 9.825, 22.726], [2.234, 6.335, 20.277], [3.656, 7.868, 14.407], [7.22, 2.725, 20.474], [4.841, 1.078, 24.534], [7.234, 6.335, 22.534], [5.987, 9.826, 24.115], [8.574, 4.475, 17.31], [3.071, 8.097, 20.873], [10.023, 1.006, 19.254], [0.738, 6.326, 24.107], [2.184, 2.825, 20.248], [2.346, 9.886, 20.215], [2.15, 9.578, 16.285], [3.4, 8.076, 23.002], [5.983, 6.327, 24.115], [3.398, 1.199, 16.727], [9.893, 3.527, 14.421], [8.647, 8.078, 23.016], [0.149, 6.274, 20.269], [7.233, 9.828, 22.53], [9.933, 8.007, 19.455], [4.517, 6.328, 22.715], [10.095, 4.58, 24.536], [8.545, 4.321, 20.68], [2.036, 8.079, 24.481], [8.523, 1.034, 20.893], [9.763, 6.33, 22.722], [1.444, 7.827, 16.724], [7.183, 9.809, 20.42], [5.969, 8.483, 19.633], [3.403, 4.577, 22.999], [2.816, 6.398, 16.539], [4.636, 8.356, 16.93], [1.99, 2.829, 22.517], [5.97, 3.258, 17.817], [2.037, 4.573, 24.474], [3.669, 5.712, 14.915], [3.405, 1.076, 23.0], [8.651, 4.578, 23.014], [10.096, 1.078, 24.534], [9.766, 2.83, 22.722], [0.742, 9.824, 24.106], [0.299, 9.788, 20.09], [8.653, 1.078, 23.011], [2.036, 1.074, 24.47], [3.736, 2.94, 18.864], [10.278, 5.46, 14.414], [1.987, 6.333, 22.521], [10.094, 8.074, 24.538], [7.238, 2.832, 22.528], [4.901, 4.432, 18.93], [7.569, 8.161, 16.795], [8.83, 6.516, 18.55], [4.69, 1.112, 18.41], [8.453, 2.475, 14.391], [5.629, 5.72, 15.137], [8.44, 8.386, 10.937], [0.917, 9.771, 13.328], [10.171, 0.496, 17.26], [8.024, 1.126, 13.223], [3.848, 10.111, 18.884], [3.035, 8.776, 13.066], [0.289, 7.636, 14.719], [7.512, 9.972, 13.648], [6.047, 1.091, 19.892], [8.222, 6.019, 14.964], [0.978, 2.887, 17.052], [1.805, 4.478, 16.973], [8.829, 9.656, 16.942], [5.141, 7.504, 18.396], [8.061, 6.631, 10.866], [7.631, 2.942, 17.242], [1.521, 4.776, 18.818], [5.782, 4.144, 20.374], [5.706, 0.416, 17.114], [6.184, 5.995, 17.911], [7.127, 3.717, 14.4], [6.887, 9.465, 11.871], [5.639, 3.471, 11.983], [0.452, 5.588, 16.343], [3.182, 4.05, 15.806], [1.569, 7.818, 18.758], [1.552, 1.145, 16.789], [9.056, 8.655, 12.789], [7.763, 6.405, 17.059], [5.224, 0.999, 11.847]]}, "run_times": ["melt and quench of 2 cells with the learned potential PET-MAD, 64 runs (180 atoms): 2,387 to 5,662 s each on 4 vCPUs (AMD EPYC, Intel Xeon).", "r²SCAN relaxation, 128 runs (180 atoms): 97 to 650 s each on 16 vCPUs (AMD EPYC, Intel Xeon).", "HSE06 single point, 4 runs (180 atoms): 464 to 600 s each on 16 vCPUs (AMD EPYC)."]}